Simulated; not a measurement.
{"subject": "Segregation of F as an interstitial to the coincidence interface of Al3Sc(111) with Si-terminated 3C-SiC(111)", "series": ["Guests as interstitials at the coincidence interface of Al3Sc(111) with Si-terminated 3C-SiC(111), in which the guest changes", "F as an interstitial at the interfaces of Al3Sc (L12), in which the other material or the faces that meet changes"], "method": "Plane-wave PAW r²SCAN, at a cutoff of 570 eV, with no spin–orbit coupling, zero-point energy or entropy. The periodic cell has 200 sites and one guest for every 1.16 nm² of the interface, 11.6 Å from its images. Its size is fixed, and its second interface, whose atoms are held, is 14.0 Å away across the Al3Sc. The learned potential PET-MAD proposed forms at the interface from 66 starts. r²SCAN relaxed 7 of those forms, mostly the likeliest to be lowest. The perfect crystal, in a cell of 108 sites, was searched likewise. The potential also started the guest on the host's sites, with that atom pushed into a hole or onto the face, and in further holes. Forms that DFT found lower from those are included. Throughout, the perfect crystal included, the guest is an added atom. It may prefer another sort of site, which isn't compared here. A guest beside a vacancy wasn't tried, and a large one may lie lower there. Nor was it tried on the sites of the SiC or inside that, where it may lie lower. Relaxations ran to 0.015 eV/Å, looser than the program's default, on 4 k-points with a Gaussian smearing of 0.25 eV. Each energy is a single point on 20 k-points, at a smearing of 0.15 eV, with a search for lower electronic states, extrapolated to no smearing. In those the program solves a few k-points and interpolates to the rest, which isn't its default, and the search's trials take a coarser mesh. The other cells' meshes are about as dense. The other methods are such single points on r²SCAN's lowest structures, scaled to their own volume of Al3Sc: PBEsol (510 eV, lengths × 0.9961) and RPBE (510 eV, lengths × 1.0128). Neighbours are an element's atoms up to 1.25 times as far as its nearest. A segregation energy is a form's energy less that of the guest's lowest form in the perfect crystal, so a negative one means that the interface binds it. Whether the guest would dissolve or precipitate isn't tested.", "known_errors": "In our tests on 6 cases at interfaces, twice the area moved the lowest segregation energy by 0.04 eV on average (8% of the mean size, and at most 0.11 eV), and the change in the work of separation by 0.07 eV on average (8% of the mean size, and at most 0.18 eV). Harder searches on other potentials found a form over 0.05 eV lower, in the bulk or at the interface, in none of 20 random cases, and on the faces in 4 of 20. None of those tests had a compound wire or SiO2. An added guest in a conducting compound has many forms. ", "lab_check": "Too few measurements could be compared to pass or fail our segregation energies at interfaces. Against the only one, a loosely measured enthalpy at Al's interface with Al₂O₃, r²SCAN bound the guest too weakly, by 57% of the measured size.", "clean_interface": {"method": "r²SCAN", "surface_cells_of_wire_and_partner": [4, 13], "angle_between_their_shortest_lattice_vectors_deg": 13.9, "wire_strain_percent": 0, "partner_principal_strains_percent": [4.1, 4.1], "wire_thickness_A": 14.0, "partner_thickness_A": 10.4, "wire_atoms_in_a_full_layer": 16, "wire_atoms_added_at_the_interface": 0, "wires_outer_layers": [{"atoms": 16, "spacing_from_the_partners_first_layer_A": 2.46}], "pairs_across_the_interface": {"Al-C": {"shortest_A": 3.12}, "Al-Si": {"shortest_A": 2.53, "within_2.78_A": {"pairs_per_nm2": 7.8, "mean_A": 2.61}}, "Sc-C": {"shortest_A": 3.06}, "Sc-Si": {"shortest_A": 2.69, "within_3.37_A": {"pairs_per_nm2": 6.1, "mean_A": 2.88}}}, "work_of_separation_J_m2": 2.43, "work_of_parting_one_layer_within_the_wire_J_m2": 2.27, "found_by": "learned potentials' searches over translations and the number of the wire's formula units, with the lowest forms relaxed in r²SCAN. The orientation and termination were chosen, and the interface was kept sharp."}, "in_the_perfect_crystal": [{"form": "interstitial", "r²SCAN": {"nearest_site_of_the_clean_cell_A": 1.69, "guest_to_neighbours_A": {"Al": [1.94, 1.94, 1.94], "Sc": [2.19]}, "guest_Voronoi_volume_A3": 11.8, "largest_move_of_the_host_A": 0.26, "guest_Bader_charge_e": -1.12}}, {"form": "interstitial", "r²SCAN": {"nearest_site_of_the_clean_cell_A": 1.48, "guest_to_neighbours_A": {"Al": [1.82, 1.82], "Sc": [2.37, 2.37]}, "guest_Voronoi_volume_A3": 11.6, "largest_move_of_the_host_A": 0.35, "guest_Bader_charge_e": -1.1, "above_the_lowest_eV": 0.1}}], "at_the_interface": [{"form": "interstitial, on the plane", "such_places_per_nm2": 0.86, "r²SCAN": {"nearest_site_of_the_clean_cell_A": 1.11, "guest_to_neighbours_A": {"Si": [1.59], "Sc": [1.92]}, "guest_Voronoi_volume_A3": 14.5, "largest_move_of_the_host_A": 0.48, "guest_Bader_charge_e": -0.93, "segregation_energy_eV": -1.1}}, {"form": "interstitial, on the plane", "such_places_per_nm2": 2.59, "r²SCAN": {"nearest_site_of_the_clean_cell_A": 1.39, "guest_to_neighbours_A": {"Si": [1.72], "Al": [1.95], "Sc": [2.18]}, "guest_Voronoi_volume_A3": 13.1, "largest_move_of_the_host_A": 0.42, "guest_Bader_charge_e": -1.01, "segregation_energy_eV": -1.0}}, {"form": "interstitial, on the plane", "such_places_per_nm2": 2.59, "r²SCAN": {"nearest_site_of_the_clean_cell_A": 1.36, "guest_to_neighbours_A": {"Si": [1.71], "Al": [2.02], "Sc": [2.18]}, "guest_Voronoi_volume_A3": 13.2, "largest_move_of_the_host_A": 0.42, "guest_Bader_charge_e": -1.01, "segregation_energy_eV": -0.95}}, {"form": "interstitial, 0.8 Å from the plane", "such_places_per_nm2": 2.59, "r²SCAN": {"nearest_site_of_the_clean_cell_A": 1.52, "guest_to_neighbours_A": {"Al": [1.86, 1.86], "Sc": [2.15]}, "guest_Voronoi_volume_A3": 12.3, "largest_move_of_the_host_A": 0.36, "guest_Bader_charge_e": -1.03, "segregation_energy_eV": -0.92}}, {"form": "interstitial, on the plane", "such_places_per_nm2": 2.59, "r²SCAN": {"nearest_site_of_the_clean_cell_A": 1.36, "guest_to_neighbours_A": {"Si": [1.73], "Al": [1.87]}, "guest_Voronoi_volume_A3": 13.3, "largest_move_of_the_host_A": 0.51, "guest_Bader_charge_e": -1.03, "segregation_energy_eV": -0.9}}, {"form": "interstitial, 1.2 Å from the plane", "such_places_per_nm2": 2.59, "r²SCAN": {"nearest_site_of_the_clean_cell_A": 1.46, "guest_to_neighbours_A": {"Al": [1.84, 1.84], "Sc": [2.21]}, "guest_Voronoi_volume_A3": 12.4, "largest_move_of_the_host_A": 0.39, "guest_Bader_charge_e": -1.06, "segregation_energy_eV": -0.89}}], "lowest_form": {"segregation_energy_eV": {"r²SCAN": -1.1, "PBEsol": -0.83, "RPBE": -0.92}, "agreement": "The methods agree on the sign. In r²SCAN, PBEsol and RPBE the interface binds the guest. They span 0.27 eV, or 25% of the largest."}, "cohesion": {"method": "The cell is parted between its two materials by 13 Å of vacuum, with a dipole correction, and relaxed. The change in the work of separation is the guest's energy on the faces less that in its lowest form at the interface (Rice and Wang's measure), so a positive one strengthens it and a negative one embrittles it. This is ideal brittle parting, with no plasticity, and it matters only as far as the guest gathers there. r²SCAN relaxed 4 of the potential's forms on the faces. The two materials stay joined at the cell's second interface.", "lab_check": "This sort missed its lab check, of the sign of a guest's effect on adhesion. With the guest in the lowest form that counted on either face, r²SCAN (in some cases r²SCAN+rVV10) had the right sign in 12 of 13 cases where it lowers a measured adhesion, and in 6 of 11 where it raises one (3 of 11 before we found values on oxides' faces unsound, and stopped counting them). With the guest kept on the wire's face those were 9 of 13 and 9 of 11. Most of the measurements are loose, and a bare face can be far more reactive than a real one.", "doubts": ["Some of these results are doubtful; see the notes after them."], "with_the_guest_on_the_face_of_the_wire": {"form": "added, 1.2 Å beyond the outermost plane of the face of Al3Sc", "r²SCAN": {"guest_to_neighbours_A": {"Al": [1.81], "Sc": [2.11]}, "largest_move_of_the_host_A": 0.29, "guest_Bader_charge_e": -0.92, "change_in_work_function_eV": 0.0, "segregation_energy_eV": -2.57}, "change_in_work_of_separation_eV_per_guest": {"r²SCAN": -1.47, "PBEsol": -1.65, "RPBE": -1.58}, "at_this_coverage": {"r²SCAN": {"J_m2": -0.2, "percent_of_the_clean_work": -8.4}}, "agreement": "The methods agree on the sign. In r²SCAN, PBEsol and RPBE it lowers the work of this parting, which isn't the easiest. They span 0.18 eV, or 11% of the largest."}, "with_the_guest_on_the_face_of_the_other_material": {"form": "added, 1.6 Å beyond the outermost plane of the face of SiC", "r²SCAN": {"guest_to_neighbours_A": {"Si": [1.6]}, "largest_move_of_the_host_A": 0.04, "guest_Bader_charge_e": -0.88, "change_in_work_function_eV": 0.14, "segregation_energy_eV": -3.63}, "change_in_work_of_separation_eV_per_guest": {"r²SCAN": -2.53, "PBEsol": -2.75, "RPBE": -2.69}, "at_this_coverage": {"r²SCAN": {"J_m2": -0.35, "percent_of_the_clean_work": -14.4}}, "agreement": "The methods agree on the sign. In r²SCAN, PBEsol and RPBE it lowers the work of separation of the interface. They span 0.22 eV, or 8% of the largest."}, "notes_on_the_results": {"doubts": ["In r²SCAN, PBEsol and RPBE, on the faces, the cell without the guest is magnetic, and the guest can change its moments.", "The clean Al3Sc parts more easily within itself, so this isn't where the joint would break, and its own atoms may also gain by staying on the other face."]}}, "structure": {"about": "The lowest form at the interface, relaxed in r²SCAN, in Å, from the guest outwards. The interface is normal to z.", "cell": [[11.558, 0.0, 0.0], [-5.779, 10.01, 0.0], [-5.779, 3.337, 24.418]], "atoms": "F 0.00 0.00 0.00; Si 0.00 0.00 1.59; Sc 0.01 0.00 -1.92; C -1.78 0.53 1.87; C 0.44 -1.81 1.87; C 1.36 1.28 1.87; Al -2.82 -0.17 -1.40; Al 1.56 -2.36 -1.40; Al 1.27 2.53 -1.40; Al -1.32 -2.59 -1.34; Al -1.58 2.44 -1.34; Al 2.91 0.16 -1.34; Si -0.92 -3.04 1.14; Si -2.17 2.32 1.14; Si 3.10 0.72 1.14; Si -3.10 -0.73 1.14; Si 2.19 -2.32 1.14; Si 0.93 3.06 1.14; C -2.68 -2.52 1.78; C -0.84 3.59 1.78; C 3.53 -1.06 1.78; Si -1.81 0.52 3.74; Si 0.46 -1.83 3.74; Si 1.36 1.31 3.74; Al -1.48 -0.89 -3.93; Al -0.03 1.74 -3.93; Al 1.52 -0.84 -3.93; C -1.33 -1.28 4.30; C -0.44 1.80 4.30; C 1.78 -0.51 4.30; Sc -2.90 1.62 -3.76; Sc 0.06 -3.32 -3.76; Sc 2.85 1.71 -3.76; Al 4.39 -2.40 -1.37; C -3.99 2.82 1.75; Si -2.67 -2.55 3.67; Si -0.87 3.59 3.67; Si 3.55 -1.04 3.67; C -4.91 -0.25 1.70; C 2.68 -4.13 1.70; C 2.24 4.39 1.70; Al -4.38 2.50 -1.36; Al 0.03 -5.04 -1.36; Al 4.35 2.55 -1.37; Si 5.28 -1.58 1.11; Si -5.33 1.56 1.12; C -3.59 1.03 4.28; C 0.91 -3.62 4.28; C 2.69 2.60 4.28; Al -4.33 -0.86 -3.73; Al -2.87 -3.38 -3.71; Al 2.92 -3.32 -3.73; Al 1.42 4.19 -3.73; Al -1.48 4.19 -3.71; Al 4.37 -0.80 -3.71; Sc 2.85 -4.92 -1.33; Sc 5.88 0.00 -1.32; Si -4.00 2.82 3.65; Si -4.91 -0.26 3.64; Si 2.69 -4.13 3.64; Si 2.24 4.39 3.64; Al -1.46 0.84 -6.18; Al 0.01 -1.68 -6.18; Al 1.46 0.85 -6.18; Si -1.33 -1.28 6.18; Si -0.44 1.80 6.18; Si 1.78 -0.51 6.18; C -2.21 -4.35 4.25; C -2.66 4.09 4.25; C 4.88 0.26 4.25; C -4.45 -2.04 4.25; C 0.46 4.88 4.25; C 4.00 -2.83 4.25; Si -4.46 4.61 1.12; Si 4.51 -4.65 1.11; C 0.00 0.00 6.80; C 5.78 -3.34 1.75; Sc -2.91 -1.70 -6.13; Sc 2.93 -1.67 -6.13; Sc -0.01 3.38 -6.13; Al -4.32 4.17 -3.71; Al -5.78 1.66 -3.71; Si -3.57 1.01 6.17; Si 0.91 -3.60 6.17; Si 2.67 2.59 6.17; C -3.10 -0.78 6.76; C 2.23 -2.29 6.76; C 0.88 3.08 6.76; C -0.86 -3.08 6.77; C -2.23 2.29 6.77; C 3.11 0.79 6.77; Al -4.33 0.83 -6.11; Al 1.46 -4.17 -6.11; Al 2.89 3.35 -6.11; Al -1.43 -4.18 -6.12; Al -2.90 3.34 -6.12; Al 4.35 0.85 -6.12; Si 5.78 -3.34 3.65; C -7.12 2.05 1.75; Sc 5.78 -3.33 -3.77; Al 5.67 -5.01 -1.37; Al 7.29 -2.59 -1.37; Si -4.44 -2.05 6.14; Si 0.45 4.88 6.14; Si 4.01 -2.82 6.14; Si -2.66 4.11 6.16; C -5.78 3.34 4.27; Si -7.11 2.06 3.65; C -6.22 5.14 1.75; Si 7.56 -3.77 1.11; Sc 0.01 0.00 -8.53; Si -7.53 3.84 1.12; Al 4.33 -4.16 -6.12; Al 5.79 -1.67 -6.12; Si 0.00 0.00 8.69; C -3.99 -3.86 6.73; C -1.34 5.39 6.73; C 5.34 -1.53 6.73; C -5.33 1.55 6.78; Si -6.21 5.13 3.65; Al -2.88 0.02 -8.48; Al 1.44 -2.51 -8.48; Al 1.46 2.50 -8.48; Al -1.46 -2.50 -8.49; Al -1.43 2.52 -8.49; Al 2.91 -0.01 -8.49; Sc -5.77 3.34 -6.06; Si -6.66 0.26 6.16; Si -5.77 3.34 6.17; Al -7.22 4.18 -3.71; Si -3.10 -0.80 8.65; Si 2.25 -2.28 8.65; Si 0.86 3.09 8.65; Si -0.92 -3.09 8.65; Si -2.21 2.35 8.65; Si 3.15 0.75 8.65; C -4.44 4.62 6.78; C -1.77 0.47 9.34; C 0.48 -1.77 9.34; C 1.30 1.30 9.34; Al -0.01 -5.01 -8.46; Al -4.33 2.52 -8.46; Al 4.35 2.49 -8.46; Al 4.34 -2.50 -8.48; C -2.67 -2.61 9.22; C -0.92 3.62 9.22; C 3.60 -1.01 9.22; Sc 8.62 -5.08 -1.33; Sc 2.90 -4.99 -8.50; Si -5.30 1.53 8.68; Sc 5.80 -0.01 -8.50; Si -1.33 5.44 8.64; Al 7.23 -4.17 -6.12; C -4.83 -0.28 9.22; C -3.98 2.87 9.34; Si -6.18 -1.56 8.64; Si -4.44 4.66 8.68; C -7.55 3.85 6.78; Al -1.49 -0.83 -10.80; Al 0.04 1.71 -10.80; Al 1.47 -0.88 -10.80; C 5.78 -3.34 9.16; Sc -2.84 1.75 -10.85; Sc -0.09 -3.34 -10.85; Al -1.48 -0.68 11.24; Sc 2.94 1.59 -10.85; Al 0.16 1.63 11.24; Al 1.33 -0.94 11.24; C -3.12 5.97 9.22; Al 5.78 -5.00 -8.48; Al 7.23 -2.50 -8.48; Si -8.00 5.65 6.16; Al 2.86 -3.33 -10.87; Al 4.36 -0.88 -10.86; Sc -2.96 1.63 11.25; Sc 0.08 -3.39 11.25; Sc 2.90 1.76 11.25; C -7.08 2.02 9.34; Al -2.88 -3.03 11.25; Al -1.18 4.02 11.25; Al 4.08 -0.98 11.25; Al -4.59 -0.73 11.22; Si -7.58 3.83 8.68; Al 1.42 -5.79 -10.79; C -6.27 5.13 9.34; Al 5.84 1.67 -10.79; Sc 5.78 -3.33 -10.82; Al -4.33 3.96 11.34; Al -5.95 1.78 11.34; Al 4.37 -5.79 -10.86; Al 7.25 -0.81 -10.86; Sc 8.66 -5.01 -8.50; Sc 5.78 -3.34 11.36; Al -2.85 6.40 11.22; C -9.38 4.32 9.22; Al -7.04 4.27 11.34; Al 8.62 -3.33 -10.86; Al 7.24 -5.87 -10.86; Si -9.81 6.14 8.64; Al -9.89 4.34 11.22; Al 10.09 -5.88 -10.79"}, "run_times": ["relaxations with the learned potential PET-MAD, which propose the guest's sites, 4 runs (108 to 200 atoms): 115 to 550 s each on 16 vCPUs (AMD EPYC).", "r²SCAN relaxation, 14 runs (108 to 201 atoms): 80 to 867 s each on 8 vCPUs (AMD EPYC, Intel Xeon).", "r²SCAN single point, with a search for lower electronic states, in the DFT code, 3 runs (108 to 109 atoms): 279 to 431 s each on 8 vCPUs (AMD EPYC).", "PBEsol stresses of the perfect crystal, for its lattice, in the DFT code (4 atoms): 5 s on 16 vCPUs (AMD EPYC).", "PBEsol single point, with a search for lower electronic states, in the DFT code, 2 runs (108 to 109 atoms): 109 to 113 s each on 8 vCPUs (AMD EPYC).", "RPBE stresses of the perfect crystal, for its lattice, in the DFT code (4 atoms): 5 s on 16 vCPUs (AMD EPYC).", "RPBE single point, with a search for lower electronic states, in the DFT code, 2 runs (108 to 109 atoms): 134 to 137 s each on 8 vCPUs (AMD EPYC).", "r²SCAN single point, with a search for lower electronic states, in the DFT code, 6 runs (200 to 201 atoms): 611 to 1,081 s each on 16 vCPUs (AMD EPYC, AMD EPYC 9755, Intel Xeon).", "r²SCAN single point, with a search for lower electronic states, in the DFT code, 7 runs (200 to 201 atoms): 37 to 98 s each on one H100.", "PBEsol single point, with a search for lower electronic states, in the DFT code, 5 runs (200 to 201 atoms): 25 to 58 s each on one H100.", "RPBE single point, with a search for lower electronic states, in the DFT code, 5 runs (200 to 201 atoms): 26 to 69 s each on one H100.", "r²SCAN relaxation, 9 runs (200 to 201 atoms): 18 to 54 s each on one H100."]}